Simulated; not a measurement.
{"formula": "VO(H2PO4)2", "space_group": "P4/ncc", "property": "magnetic ordering temperature, exchange couplings and magnons", "method": {"name": "r²SCAN+U (U = 1 eV on V) fit to collinear orders' energies, with a classical Monte Carlo", "program": "The DFT code and UppASD 6.0.2", "known_error": "On oxides and fluorides with a U it was mostly too low, and came within a quarter of the measured ordering temperature for 7 of 9 in our first test but only 1 of 11 in a second, where it gave 0.1 to 2 times the measured one, and it was far too high for a ferromagnetic iodide."}, "notes": ["These values belong to the calculated collinear order, which may well not be the real one, and another order would have others.", "The couplings are from the energies of collinear orders, with the relaxed crystal held. 12 runs were made, in cells of up to 128 atoms. The k-meshes have 8 to 27 points.", "The magnons are from linear spin-wave theory without anisotropy.", "The Curie–Weiss temperature is much rougher than an ordering temperature, and can have the wrong sign where couplings compete.", "A coupling's neighbours are the number of such pairs that an atom of its first site has, on average.", "With the same couplings, quantum spins S would have mean-field and Curie–Weiss temperatures (S + 1)/S times as large as these classical ones.", "With a U the couplings and magnons may still be too strong. Classical spins order too low, which can hide that in the temperature.", "The remaining notes are on the crystal's structure and ground state.", "r²SCAN+U can choose the wrong magnetic order, or give one to a crystal that really has none.", "A U can give moments to a compound with one d electron that really has none, as it does the metal SrVO₃, and VO₂, whose ions really pair."], "caution": "The crystal's structure or ground state is in some doubt; see the notes after the results.", "values": {"neel_temperature_K": 1.3, "mean_field_temperature_K": 1.9, "curie_weiss_temperature_K": 0.1, "model_keeps_the_order": true, "magnon_bandwidth_meV": 1.5, "fastest_magnon_speed_km_per_s": 0.31, "mean_spins_with_what_they_induce_μB": {"V": 1.0}, "chief_couplings": [{"pair": "V–V", "distance_Å": 3.92, "neighbours": 2, "spins": "parallel", "J_meV": 0.13}, {"pair": "V–V", "distance_Å": 6.4, "neighbours": 4, "spins": "opposed", "J_meV": -0.05}, {"pair": "V–V", "distance_Å": 7.07, "neighbours": 4, "spins": "opposed", "J_meV": 0.0}, {"pair": "V–V", "distance_Å": 7.92, "neighbours": 4, "spins": "opposed", "J_meV": 0.0}]}, "structure": {"origin_choice": 2, "cell": {"a": 8.981, "c": 7.835}, "sites": [["V", "4c", 0.25, 0.25, 0.1985], ["H", "16g", 0.078, 0.7125, 0.0554], ["P", "8f", 0.5402, 0.4598, 0.25], ["O", "4c", 0.25, 0.25, 0.4931], ["O", "16g", 0.0731, 0.1239, 0.7424], ["O", "16g", 0.1141, 0.6138, 0.0874]], "relaxed_in": "r²SCAN+U (U = 1 eV on V)", "starting_structure": "a measured one from the Crystallography Open Database"}, "ground_state": {"method": "r²SCAN+U", "program": "dft", "energy_above_hull_meV_per_atom": 0, "magnetic_order": "antiferromagnetic", "kind_of_order_is_decided_in_this_method": false}, "notes_on_the_results": {"notes": ["They are fitted to E = −Σ J e·e over pairs of unit vectors, so a positive J favours parallel spins. There are 5 couplings, out to 7.9 Å, which take in those of longer bonds. Of the couplings, 1 is too small to tell from none, and taken as none. The fit misses the energies by 0.00 meV per spin, where those energies span 0.47 meV per spin.", "All of one atom's couplings add up to: V +0.48 meV. In such a sum each counts as positive where it favours this order. In the model, parallel spins lie 0.23 meV per spin above this order, with the structure held.", "In the model this order is stable against every small turn, so no spiral, canting or other order lies lower.", "The remaining notes are on the crystal's structure and ground state.", "The magnetic order is undecided, since the lowest states are too close to rank with confidence."]}, "run_times": {"this_property": ["r²SCAN+U single point, 12 runs (spin-polarised): from 10 s (64 atoms, 3×3×3 k-mesh) to 28 s (128 atoms, 8 k-points) on 16 vCPUs (AMD EPYC), summing to 3.7 min.", "UppASD, classical Heisenberg Monte Carlo temperature scan with the model's ground state and spin waves (4 spins and 28 couplings per cell, supercells of some thousands of spins): 18 s on 16 vCPUs (AMD EPYC).", "Together these used 65 vCPU-minutes."]}}